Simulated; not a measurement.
{"formula": "CrO3", "space_group": "Pmc2_1", "property": "spin–orbit splittings at the band edges", "method": {"name": "r²SCAN with spin–orbit coupling", "program": "dft", "known_error": "In our tests on 11 semiconductors with no atom heavier than tellurium, r²SCAN's split-off energies were typically 5% under the measured ones (in Carrier and Wei, arXiv:cond-mat/0403409), while its gaps are usually too narrow, and its spin splittings have had only one test against measurement (Sakano et al., arXiv:1205.3005)."}, "notes": ["The bands, and so the gap, were made self-consistent with spin–orbit coupling, with no atom moved.", "Coordinates of k are in the reciprocal axes of the conventional cell.", "The remaining notes are on the crystal's structure and ground state.", "The gap in r²SCAN+rVV10 is typically 20 to 30% too narrow, by our tests."], "structure": {"cell": {"a": 3.069, "b": 6.475, "c": 5.414}, "sites": [["Cr", "2a", 0, 0.2296, 0], ["O", "2a", 0, 0.0048, 0.4245], ["O", "2a", 0, 0.3536, 0.7517], ["O", "2b", 0.5, 0.2834, 0.1447]], "relaxed_in": "r²SCAN+rVV10", "starting_structure": "a calculated one from the Alexandria database"}, "values": {"r²SCAN_gap_without_the_coupling_eV": 1.89, "r²SCAN_gap_with_the_coupling_eV": 1.88, "valence_top_at": "near k = (0.31, 0, 0)", "conduction_bottom_at": "zone-boundary point k = (0.5, 0.5, 0)", "valence_spin_splitting_meV": 10, "conduction_spin_splitting_meV": 0, "conduction_spin_splitting_coefficient_α_eV_Å": 0.11}, "measured": ["Measured on CrO3 (Ama2): optical gap 2.0 eV.", "Measured on CrO3 (Ama2): optical gap 2.0 eV (crystalline)."], "ground_state": {"method": "r²SCAN+rVV10", "program": "dft", "energy_above_hull_meV_per_atom": 90, "magnetic_order": "none"}, "notes_on_the_results": {"notes": ["Without the coupling, neither edge is a threefold level that lies clear of the other bands, so no split-off energy is given.", "Spins at the valence edge: the band's two branches lie 10 meV apart, with their spins along [0 1 0]. The edge is a valley away from the k-points at which time reversal makes them meet, so it has no linear coefficient. Of such points the band comes nearest to the edge at the zone-boundary point k = (0.5, 0, 0), 81 meV lower, near which its branches part by 2αk, with α of 0.08 eV Å along [1 0 0] and next to nothing across it.", "Spins at the conduction edge: the band's two branches lie within 1 meV of each other. Near the zone-boundary point k = (0.5, 0.5, 0) they part by 2αk, with a linear coefficient α of 0.11 eV Å along [1 0 0] and next to nothing across it. The spins keep mostly to one axis, along [0 1 0]. Their component along it makes up 100% of their squared length, with each direction of k weighted by its splitting squared. Rashba's pattern makes up 45% of the spins' squared length, with the same weights.", "The remaining notes are on the crystal's structure and ground state.", "Another structure of this formula, one from the Materials Project in space group Ama2, lies 47 meV per atom below the crystal."]}, "run_times": {"this_property": ["r²SCAN single point, 2 runs (8 atoms): 5 s (90 k-points) and 10 s (360 k-points) on 4 vCPUs (AMD EPYC).", "r²SCAN single point with band energies, 3 runs (8 atoms, 90 k-points): from 6 s (bands at 14 k-points) to 16 s (bands at 118 k-points) on 4 vCPUs, summing to 34 s.", "r²SCAN+SOC single point with band energies (8 atoms, 90 k-points, with a search for the band edges over many further k-points): 13 s on 16 vCPUs (Intel Xeon).", "Together these used 6.7 vCPU-minutes."]}}